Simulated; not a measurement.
{"property": "capture of carriers at a defect's level", "host": "α-quartz SiO₂", "formula": "SiO2", "space_group": "P3_221", "defect": "S on a site of O next to an interstitial K", "symbol": "S_O–K_i", "level": "(0/-1)", "series": ["Capture at the levels of S_O–K_i in α-quartz SiO₂", "Capture at the (0/-1) level of S_O in α-quartz SiO₂, alone and with a neighbouring defect", "Capture at the (0/-1) level of K_i in α-quartz SiO₂, alone and with a neighbouring defect"], "method": "Every value is calculated by DFT, and not measured, in our plane-wave PAW DFT code. Each is under its method's name: the screened hybrid HSE06; DD-r²SCAN, which is r²SCAN with a share of 1/ε∞ = 0.417 of unscreened exact exchange; the middle-range hybrid HISS; or plain r²SCAN, whose gap is too narrow. The cell has 144 sites, on r²SCAN's lattice, with one mean-value k-point and smooth cutoffs centred on 510 eV (HSE06 and HISS) and 540 eV (DD-r²SCAN and r²SCAN). Each charge's start came from a search of many sites, shapes and spins in r²SCAN and HSE06, on an earlier build. HSE06 relaxed those starts. To find two states that a downhill path joins, one charge's structure is then given the other charge and relaxed. Each method relaxed both states at those spins, and followed each along the line through the minima, with closed shells kept unpolarised. Lower electronic states were searched for at both minima's structures, and not at the other points. The points take a looser SCF tolerance than the default, which moved a test's energy by under 0.2 meV. Where the carrier leaves its orbital on the defect, the difference of the two curves is extended as a straight line. Levels have Kumagai and Oba's correction (Phys. Rev. B 89, 195205), and count from that method's own band edges. The ions beyond the cell are added, as a second vibration that a point charge displaces, to the relaxation energies, Huang–Rhys factors, light, barriers and cross-sections. Cross-sections follow Alkauskas, Yan and Van de Walle (Phys. Rev. B 90, 075202), on each method's anharmonic curves. All take HSE06's electron–phonon coupling with the bands within 26 meV of the edge, uncorrected for the cell's charge, and a point charge's Sommerfeld factor at HSE06's harmonic mean mass. That analysis is by our own code. There is no spin–orbit coupling, dispersion term, vibrational entropy or narrowing of the gap by vibrations.", "lab_check": {"result": "This kind missed most of the marks that were set before it was compared with measurements. Only its levels passed. The figures are HSE06's, mostly for Si, Ge and GaN, and no gate oxide or silicon nitride was checked.", "levels": "Passed in HSE06 and DD-r²SCAN, and missed in the other two. 55 of 57 were found, and missed by 0.13 eV on average (10% of the gap), and by up to 0.67. DD-r²SCAN's missed by 0.13, HISS's by 0.18 and r²SCAN's by 0.28. Differences within a host missed by 0.14 eV, which is 90% of their mean size, though those over 0.2 eV had the right sign in 93% of pairs. The only three in oxides (Ga₂O₃ and ZnO) were all about 0.4 eV too shallow (34 to 71% of their depth). HSE06's gaps of GaN and AlN are 8% too narrow, and the other hybrids' 5 to 16% too wide. Oxides' gaps may be further off.", "relaxation_energies": "Missed. 20 were too large by 0.17 eV on average (53% of the measured mean), as an offset and not a factor, and the other hybrids' were larger still. In GaN about 0.07 eV of that comes from how the measured ones are defined. Changes within a host were good to 28%, and those over 0.1 eV had the right sign in 96% of pairs. Ten phonon energies were 37% too low, largely as they leave out the ions beyond the cell.", "light": "Missed. All 16 energies were too low, by 0.45 eV on average (17%; DD-r²SCAN's missed by 12% and HISS's by 11%) and by up to 1.3 in ZnO, though changes over 0.2 eV within a host all had the right sign. Ten widths in GaN were within 11% on average, but their order was unreliable.", "cross_sections": "Missed badly. 30 of 44 got a value. The 16 that release under three times their relaxation energy were off by a median factor of 10, and by up to 10⁵. The other 14 were off by a median factor of about 6,000, and by up to 10¹⁰ or more, nearly all too low, as were all 7 at attractive centres.", "barriers": "Missed. The cross-sections' own had a value for only 11, which missed by 0.02 eV on average, or as much as their size. Of the 16 classical barriers on the curves, 8 were under 0.1 eV, and the rest were 0.12 to 2.3 eV. So a high barrier or a small cross-section here doesn't show that the real capture is slow."}, "known_error": "A random sample, of 69 levels of 25 defects, was repeated in HSE06 in a cell about twice as large, at one k-point. In gaps over 2 eV the levels moved by 0.3% of the gap on average, the relaxation energies by 1.5% of their mean and the barriers by 5% of theirs. In narrower gaps those were 1.3%, 7% and 27%, the last mostly in a few cases. Cross-sections typically moved under twofold, but at worst by over 10⁵ (in Ge). By the later, fuller set of those repeats, about one in nine distances between the minima, and one in seven Huang–Rhys factors, moved by 10% or more. Searching 26 crossings in all coordinates changed their barriers by about 20% of their mean, and lowered 5 by over 0.1 eV. In a small cell, VASP's HSE06 repeated 172 sums of the two relaxation energies to 0.3% of their mean in the wider gaps, and to 0.5% in the narrower. In one more it ended in another electronic state, and was 55% higher. A barrier that rests on an extended curve is rough. Searching 61 defects again, with three times the random moves, found a lower state at 7 of their 183 stable charges (4%).", "definitions": "Q is the mass-weighted distance along the straight line from the higher charge's minimum (x = 0) to the lower's (x = 1). A charge's relaxation energy is its energy at the other's structure above its own minimum. Its phonon energy is from the cell's curvature along Q about that minimum, and its Huang–Rhys factor counts the phonons in its relaxation. A barrier on the curves is the least classical energy at which the two states meet, with the carrier at its band's edge. Tunnelling or a crossing off the line can make a real activation energy far lower, and a repulsive centre's field adds to it. Marcus's is (released − λ)²/4λ, for the mean relaxation energy λ, where the two are within twofold. A capture is inverted if it releases more than the final charge's relaxation energy. Light's energies are vertical ones, between the level and that band's edge. They're given where they lie in the gap and both charges keep the carrier on the defect, and don't show that it glows. A width is at half height, for a Gaussian. It takes one vibration along the line for all those in the cell, and so is narrower than they would give wherever soft and stiff ones both take part. A cross-section is for direct capture by many phonons alone, into one final structure, and is the coefficient over √(3kT/m), with the density-of-states mass. It leaves out capture through excited or hydrogen-like states, other vibrations, Auger capture and light, so a real one can be far larger. The carrier is taken to be in its band, though many oxides trap holes by themselves. A host's atom between the sites, with an empty site beside it, has sometimes just swung aside by about 1 Å, with its bonds whole. A small v is a vacancy.", "notes_with_values_in_HSE06_unless_they_name_another_method": ["Some of these results are doubtful; see the notes after them."], "band_gap_eV": {"HSE06": 7.82, "DD-r²SCAN": 10.58, "HISS": 8.97, "r²SCAN": 6.61}, "level_above_valence_band_eV": {"HSE06": 5.41, "DD-r²SCAN": 7.36, "HISS": 6.26, "r²SCAN": 4.68}, "distance_between_the_minima_u½Å": {"HSE06": 11.61, "DD-r²SCAN": 11.95, "HISS": 11.81, "r²SCAN": 12.35}, "longest_move_of_an_atom_Å": {"HSE06": 1.23, "DD-r²SCAN": 1.22, "HISS": 1.22, "r²SCAN": 1.32}, "part_of_each_relaxation_energy_from_ions_beyond_the_cell_eV": 0.33, "states": [{"charge": 0, "net_spin_μB": 1, "structure_in_HSE06": "One Si lies between the sites, with 3 O at 1.59 to 1.65 Å. One K lies between the sites, with 8 O at 2.45 to 3.09 Å, 1 S at 2.74 Å and 3 Si at 2.94 to 3.15 Å. One S lies 0.86 Å from a 2-fold site of O, with 1 Si at 2.00 Å and 1 K at 2.74 Å. A 4-fold site of Si is empty, 1.32 Å from the Si, 2.38 Å from the K and 1.99 Å from the S. Only an atom's twelve nearest neighbours are counted, and others may be as near as the last.", "relaxation_energy_eV": {"HSE06": 2.31, "DD-r²SCAN": 2.68, "HISS": 2.62, "r²SCAN": 2.2}, "phonon_energy_meV": {"HSE06": 15, "DD-r²SCAN": 15, "HISS": 15, "r²SCAN": 16}, "Huang_Rhys_factor": {"HSE06": 130.0, "DD-r²SCAN": 160.0, "HISS": 150.0, "r²SCAN": 120.0}}, {"charge": -1, "net_spin_μB": 0, "structure_in_HSE06": "One Si lies between the sites, with 3 O at 1.61 to 1.69 Å and 1 Si at 2.52 Å. One K lies between the sites, with 7 O at 2.50 to 3.18 Å, 1 S at 2.71 Å and 1 Si at 2.96 Å. One S lies between the sites, with 1 Si at 1.99 Å and 1 K at 2.71 Å. A 4-fold site of Si is empty, 1.90 Å from the Si, 1.77 Å from the K and 2.12 Å from the S. A 2-fold site of O is empty, 3.48 Å from the Si, 1.74 Å from the K and 1.12 Å from the S. The two empty sites are 1.61 Å apart.", "relaxation_energy_eV": {"HSE06": 2.19, "DD-r²SCAN": 2.34, "HISS": 2.36, "r²SCAN": 2.05}, "phonon_energy_meV": {"HSE06": 19, "DD-r²SCAN": 19, "HISS": 19, "r²SCAN": 18}, "Huang_Rhys_factor": {"HSE06": 100.0, "DD-r²SCAN": 110.0, "HISS": 110.0, "r²SCAN": 97.0}}], "electron_capture": {"reaction": "S_O–K_i(0) + e⁻ → S_O–K_i(-1)", "centre": "neutral", "energy_released_eV": {"HSE06": 2.41, "DD-r²SCAN": 3.22, "HISS": 2.71, "r²SCAN": 1.92}, "barrier_on_the_curves_eV": {"HSE06": 0.02, "HISS": 0.04, "r²SCAN": 0.01}, "Marcus's_barrier_eV": {"HSE06": 0.0, "DD-r²SCAN": 0.05, "HISS": 0.0, "r²SCAN": 0.0}, "emitted_light_eV": {"HSE06": 0.22, "DD-r²SCAN": 0.88, "HISS": 0.35}, "its_width_at_0_K_eV": {"DD-r²SCAN": 0.52}, "absorbed_light_that_frees_the_carrier_eV": {"HSE06": 4.72, "DD-r²SCAN": 5.9, "HISS": 5.33, "r²SCAN": 4.12}, "doubts_on_the_cross_section": "A value over 8.7e-14 cm² passes what s-wave scattering allows at 300 K, so it only shows that the capture is very fast.", "direct_multiphonon_cross_section_at_300_K_cm²": {"HSE06": 2.5e-13, "DD-r²SCAN": 3.6e-15, "HISS": 1.5e-13, "r²SCAN": 4.5e-13}, "its_range_among_the_hybrids_in_decades": 1.8, "in_HSE06": {"coupling_eV_per_u½Å": 0.042, "coupling_taken_at": "S_O–K_i(-1)", "Sommerfeld_factor_at_300_K": 1.0, "coefficient_at_300_K_cm³_per_s": 4.1e-06, "cross_section_cm²": {"150 K": 3.4e-13, "450 K": 2e-13}, "its_activation_energy_near_300_K_eV": -0.01}}, "hole_capture": {"reaction": "S_O–K_i(-1) + h⁺ → S_O–K_i(0)", "centre": "attractive", "energy_released_eV": {"HSE06": 5.41, "DD-r²SCAN": 7.36, "HISS": 6.26, "r²SCAN": 4.68}, "barrier_rests_on_an_extended_curve_in": "DD-r²SCAN", "barrier_on_the_curves_eV": {"HSE06": "not found, as too few points count", "DD-r²SCAN": "over 2.5", "HISS": "not found, as too few points count", "r²SCAN": "not found, as too few points count"}, "Marcus's_barrier_eV": {"HSE06": 1.11, "DD-r²SCAN": 2.34, "HISS": 1.43, "r²SCAN": 0.77}, "emitted_light_eV": {"HSE06": 3.1, "DD-r²SCAN": 4.68, "HISS": 3.64, "r²SCAN": 2.48}, "its_width_at_0_K_eV": {"HSE06": 0.52, "DD-r²SCAN": 0.59, "r²SCAN": 0.51}, "absorbed_light_that_frees_the_carrier_eV": {"HSE06": 7.6, "DD-r²SCAN": 9.7, "HISS": 8.62}, "doubts_on_the_cross_section": "An attractive centre often captures much faster through its hydrogen-like states.", "direct_multiphonon_cross_section_at_300_K_cm²": {"DD-r²SCAN": "under 1e-24"}, "in_HSE06": {"coupling_eV_per_u½Å": 0.0055, "coupling_taken_at": "S_O–K_i(0)", "Sommerfeld_factor_at_300_K": 63.0}}, "agreement_between_methods": {"the_level_lies": {"in the gap's upper half": "HSE06, DD-r²SCAN, HISS and r²SCAN"}, "the_electron's_capture_is": {"inverted": "HSE06, DD-r²SCAN and HISS", "not inverted": "r²SCAN"}, "the_hole's_capture_is": {"inverted": "HSE06, DD-r²SCAN, HISS and r²SCAN"}, "range_of_λ_among_the_hybrids_as_percent_of_its_mean": 11}, "atoms_in_HSE06": {"orbital_that_takes_the_carrier": "By Löwdin's projections at x = 0.5 and one k-point, which can make like atoms differ, it has 57% on Si1 (mostly p), 7% on Si3 (mostly p) and 5% on O2 (mostly p), and 1% on the half of the atoms that is furthest from the defect.", "bonds_and_near_distances_that_change_most_Å_from_0_to_-1": ["O4–K1 2.904 → 4.154", "O5–K1 2.996 → 4.217", "Si1–Si3 3.488 → 2.518", "O8–K1 4.028 → 3.065", "O9–K1 4.079 → 3.183", "O2–K1 3.088 → 2.496"], "columns": "atom | place at x = 0, in Å from the defect's middle | move to x = 1, in Å | moments at x = 0 and 1, in μB | Bader charges likewise", "nearest_atoms": ["K1 | -0.97 -0.34 1.62 | -0.21 -0.35 -1.16 | 0.00 0.00 | 0.83 0.84", "S1 | -0.62 1.54 -0.35 | 0.14 0.22 -0.13 | 0.00 0.00 | -1.40 -1.41", "Si1 | 1.26 -0.98 -0.89 | 0.48 -0.20 -0.25 | 0.56 0.00 | 2.56 1.94", "O1 | 1.71 0.33 -1.65 | 0.16 0.01 0.01 | 0.06 0.00 | -1.70 -1.69", "O2 | -0.28 -1.47 -1.18 | 0.41 -0.08 -0.32 | 0.07 0.00 | -1.68 -1.69", "O3 | 1.40 -0.92 0.75 | 0.15 -0.07 -0.22 | 0.07 0.00 | -1.68 -1.68", "Si2 | -0.67 2.59 1.35 | -0.04 -0.16 0.02 | 0.00 0.00 | 3.19 3.20", "O4 | -0.74 -1.31 4.34 | 0.06 0.00 0.19 | 0.00 0.00 | -1.67 -1.67", "O5 | 1.00 0.53 3.71 | 0.11 -0.05 0.10 | 0.00 0.00 | -1.67 -1.68", "O6 | 4.31 -1.30 -1.10 | 0.13 0.02 0.10 | 0.02 0.00 | -1.69 -1.69", "O7 | 3.19 -2.02 -3.36 | -0.05 -0.10 -0.22 | 0.02 0.00 | -1.69 -1.69", "O8 | -3.59 0.45 -1.34 | 0.07 0.00 0.18 | 0.00 0.00 | -1.68 -1.68", "Si3 | 4.14 -2.51 -2.15 | -0.37 0.14 0.10 | 0.03 0.00 | 3.35 3.19", "O9 | -3.12 -3.50 0.19 | 0.15 0.19 0.08 | 0.00 0.00 | -1.67 -1.68"]}, "curves_in_HSE06": {"columns": "x | Q in u½Å | the cell's energy in eV above its own minimum, of S_O–K_i(0) | of S_O–K_i(-1). Brackets mark a point that the curve leaves out, as one charge's electrons are changing their state there or before it, and a dash one that wasn't obtained.", "points": ["-0.64 | -7.42 | 2.655 | 5.551", "-0.50 | -5.84 | 1.447 | 4.220", "-0.36 | -4.16 | 0.645 | 3.230", "-0.21 | -2.42 | 0.192 | 2.522", "0.00 | 0.00 | 0.000 | 1.859", "0.10 | 1.16 | 0.034 | 1.617", "0.20 | 2.32 | 0.124 | 1.399", "0.30 | 3.48 | 0.257 | 1.190", "0.40 | 4.65 | 0.421 | 0.980", "0.50 | 5.81 | 0.610 | 0.767", "0.60 | 6.97 | 0.826 | 0.554", "0.70 | 8.13 | 1.071 | 0.351", "0.80 | 9.29 | 1.351 | 0.175", "0.90 | 10.45 | 1.659 | 0.049", "1.00 | 11.61 | 1.974 | 0.000", "1.18 | 13.65 | 2.563 | 0.198", "1.30 | 15.05 | (3.095) | 0.641", "1.42 | 16.46 | – | 1.444", "1.53 | 17.79 | – | 2.651"]}, "host_crystal": {"primitive_cell_Å": ["4.9192 0.0000 0.0000", "-2.4596 4.2602 0.0000", "0.0000 0.0000 5.4160"], "supercell_matrix": [[-2, 1, 0], [-2, -3, 0], [2, 1, 2]], "nearest_image_Å": 13, "means_over_directions_in_r²SCAN": {"optical_permittivity": 2.4, "static_permittivity": 4.5, "mean_longitudinal_optical_phonon_meV": 124}, "masses_of_one_band_and_valley_in_HSE06": {"electron": {"density_of_states": 0.49, "harmonic_mean": 0.49}, "hole": {"density_of_states": 4.2, "harmonic_mean": 3.0}}}, "notes_on_the_results": {"notes_with_values_in_HSE06_unless_they_name_another_method": ["S_O–K_i(0) is never the lowest charge (a negative U), by at least 0.85 eV: +1 and -1 are equal at 6.26 eV from the valence band's edge.", "In S_O–K_i(-1), S has left its site.", "In HSE06 and r²SCAN the carrier moves to other atoms on the way to the valence band, and the curves follow it. Its first orbital might give a lower barrier.", "In HSE06, DD-r²SCAN, HISS and r²SCAN an atom moves by over 0.6 Å, so one straight vibration describes the change only roughly.", "In HISS the carrier changes its orbital on the defect between the minima. The curves keep to one orbital, so barriers beyond that change are less sure.", "A level that involves a strongly relaxed state can depend on the cell. "]}, "run_times": ["HSE06 relaxation and search for lower electronic states in our DFT code, 3 runs (145 atoms): 24 to 30 s each on one H100.", "HSE06 in our DFT code: both charges' relaxations, the points of both curves, and the searches for lower electronic states (145 atoms): 154 s on one H100.", "HSE06 relaxation of the perfect supercell, and band edges in the primitive cell, in our DFT code (144 atoms): 15 s on one H200.", "HSE06 electron–phonon couplings with the band edges in our DFT code (145 atoms): 107 s on one H100.", "DD-r²SCAN in our DFT code: both charges' relaxations, the points of both curves, and the searches for lower electronic states (145 atoms): 219 s on one H100.", "DD-r²SCAN relaxation of the perfect supercell, and band edges in the primitive cell, in our DFT code (144 atoms): 14 s on one H200.", "HISS in our DFT code: both charges' relaxations, the points of both curves, and the searches for lower electronic states (145 atoms): 251 s on one H100.", "HISS relaxation of the perfect supercell, and band edges in the primitive cell, in our DFT code (144 atoms): 24 s on one H200.", "r²SCAN in our DFT code: both charges' relaxations, the points of both curves, and the searches for lower electronic states (145 atoms): 752 s on 32 vCPUs (AMD EPYC 9755).", "r²SCAN relaxation of the perfect supercell, and band edges in the primitive cell, in our DFT code (144 atoms): 10 s on 32 vCPUs (AMD EPYC)."]}